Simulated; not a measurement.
{"formula": "KNaNpCl6", "space_group": "P-31c", "property": "magnetic ground state among collinear orders", "method": {"name": "r²SCAN+U (U = 1 eV on Np)", "program": "dft", "known_error": "Our tests don't give its error for the magnetic order of a compound of Np or Pu, and it can choose the wrong order, or give one to a crystal that really has none."}, "notes": ["The moments are spins alone, and a site's is that within a sphere whose radius is about 0.4 of its atom's shortest bond.", "The values with spin–orbit coupling rest on a further run, with no atom moved and the spins started along c. All the others leave it out. A small change in an actinide's spin doesn't show that the coupling matters little.", "The moments on neptunium are the spins alone, without the orbital moment, which opposes the spin and is usually as large or larger. The real moments on neptunium, and their order, may be quite different, or they may vanish.", "With spin–orbit coupling a gap in r²SCAN+U is usually too narrow, so it needn't be nearer the real one than the gap without."], "caution": "Some of these results are doubtful; see the notes after them.", "values": {"magnetic_order": "ferromagnetic", "kind_of_order_is_decided_in_this_method": false, "net_moment_μB_per_formula_unit": 3.0, "magnetisation_T": 0.12, "site_moments_μB": {"Np": 2.88}, "with_spin_orbit": {"sizes_of_spin_moments_μB": {"Np": 2.73}, "net_spin_moment_μB_per_formula_unit": 2.87}, "without_it_on_the_same_k_points": {"sizes_of_spin_moments_μB": {"Np": 2.88}, "net_spin_moment_μB_per_formula_unit": 3.0}}, "structure": {"cell": {"a": 7.064, "c": 13.32}, "sites": [["K", "2b", 0, 0, 0], ["Na", "2c", "1/3", "2/3", 0.25], ["Np", "2d", "2/3", "1/3", 0.25], ["Cl", "12i", 0.0193, 0.3722, 0.6377]], "relaxed_in": "r²SCAN+U (U = 1 eV on Np)", "starting_structure": "a calculated one from the Alexandria database"}, "ground_state": {"method": "r²SCAN+U", "program": "dft", "energy_above_hull_meV_per_atom": 0}, "notes_on_the_results": {"notes": ["The magnetic order is undecided, since the lowest states are too close to rank with confidence. One of them has opposed spins and no net moment, and the values are for another. The spins lie 7.1 Å or more apart and hardly couple, so they would be paramagnetic at all but the lowest temperatures.", "This is the lowest state found from seven collinear starts. With the full k-points, and relaxed only where that promised a gain, the best other state, in which the share of Np–Np pairs that are opposed is none at 7.06 Å and all at 7.81 Å, lies within 0.1 meV per Np of it.", "The electrons with a U may settle in several states, and this is the lowest that a search found in this cell. A run that starts from free atoms' orbitals, with high parallel spins, ends instead in a metal. That lies 91 meV per atom above the lowest state that a search of the orbitals finds, with both on a starting guess that a learned potential had relaxed and DFT hadn't."]}}